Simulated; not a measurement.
{"formula": "Ba8PdAs2", "space_group": "C2/m", "property": "Bader charges", "method": {"name": "r²SCAN, with Bader's analysis of the density", "program": "our DFT code", "known_error": "In our tests on over 100 crystals, our DFT code's and VASP's mean charges of an element differed by 0.01 e in the median, and by about 0.3 e at most, in perchlorates, where our DFT code's match a calculation with all the electrons."}, "notes": ["Sites are numbered by element in the order of the structure's list, and are given only where an element's atoms differ by 0.05 e or more.", "A Bader charge is not an oxidation state: in a salt it's usually smaller, and in an alloy it also counts how the atoms share the space.", "Our own script averages the atoms' charges, and gives any maximum of the density on a bond between two like atoms of a non-metal or metalloid to those atoms.", "Electrons between the atoms, as in an electride, count as an atom's unless the density has a maximum there.", "The remaining notes are on the crystal's structure and ground state.", "r²SCAN can give a metal moments that are too large, or that the real one lacks, and can choose the wrong order."], "values": {"mean_charges_e": {"Ba": 0.73, "Pd": -1.83, "As": -1.99}, "charges_of_unlike_sites_e": {"Ba1": 0.43, "Ba2": 0.61, "Ba3": 0.93}, "mean_basin_volumes_Å3": {"Ba": 48.9, "Pd": 49.3, "As": 49.6}}, "structure": {"cell": {"a": 13.959, "b": 9.974, "c": 8.136, "beta": 107.74}, "sites": [["Ba", "4i", 0.1346, 0, 0.7447], ["Ba", "4i", 0.4346, 0, 0.2611], ["Ba", "8j", 0.1519, 0.2105, 0.2459], ["Pd", "2a", 0, 0, 0], ["As", "4i", 0.3045, 0, 0.5314]], "relaxed_in": "r²SCAN", "starting_structure": "a calculated one from the Alexandria database"}, "ground_state": {"method": "r²SCAN", "program": "our DFT code", "energy_above_hull_meV_per_atom": 70, "magnetic_order": "ferromagnetic", "kind_of_order_is_decided_in_this_method": false}, "run_times": {"this_property": ["Our DFT code, r²SCAN single point with Bader charges, 2 runs (11 atoms, 175 k-points, spin-polarised): 4.8 to 9.8 min each on 16 vCPUs (AMD EPYC)."]}}